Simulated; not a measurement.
{"formula": "Sr4SnBi", "space_group": "P4/mmm", "property": "electric field gradients and quadrupole couplings", "method": {"name": "r²SCAN", "program": "dft", "known_error": "In our tests on 74 crystals, none a known magnet or with a U, 83 quadrupole couplings lay typically 10% from the measured ones, but small ones can be far off, and in four salts with nearly degenerate d orbitals Fe's Mössbauer splittings were mostly 1.6 to 3 times too large."}, "notes": ["The gradients are for atoms at rest. Vzz is the tensor's principal value of largest size. A coupling is the size of eQVzz/h, for the isotope's tabulated quadrupole moment Q (Stone, IAEA, INDC(NDS)-0833, 2021, and for Bi arXiv:2503.19488). The gradients are calculated with harder PAW data than usual, which can change the gradients at elements other than Bi by about a tenth.", "Spin–orbit coupling is left out, which can move the gradients at and beside Sn and Bi. In our tests it moved some heavy elements' by next to nothing, and Bi's in Bi₂Se₃ by over half.", "The gradients are those of the magnetic state, whose order, uneven filling of the orbitals or slight distortion can give a site a gradient or an asymmetry that the structure's symmetry forbids. Where it makes a site's atoms differ, the largest is given. An NQR line leaves out the hyperfine field of that order, which would split it."], "caution": "Some of these results are doubtful; see the notes after them.", "structure": {"cell": {"a": 5.642, "c": 7.978}, "sites": [["Sr", "4i", 0, 0.5, 0.2431], ["Sn", "1a", 0, 0, 0], ["Bi", "1d", 0.5, 0.5, 0.5]], "relaxed_in": "r²SCAN", "starting_structure": "a calculated one from the Alexandria database"}, "values": {"sites": {"Sr": {"Vzz_1e21_V_per_m2": -1.92, "asymmetry": 0.71, "isotope": "87Sr", "quadrupole_coupling_size_MHz": 14.2, "highest_NQR_line_MHz": 2.26}, "Sn": {"Vzz_1e21_V_per_m2": 1.08, "asymmetry": 0.0}, "Bi": {"Vzz_1e21_V_per_m2": -0.57, "asymmetry": 0.0, "Vzz_axis": "along c", "isotope": "209Bi", "quadrupole_coupling_size_MHz": 5.86, "highest_NQR_line_MHz": 0.976}}}, "ground_state": {"method": "r²SCAN", "program": "dft", "energy_above_hull_meV_per_atom": 43, "magnetic_order": "ferromagnetic", "kind_of_order_is_decided_in_this_method": false}, "notes_on_the_results": {"notes": ["By Löwdin's projections, Bi's p orbital along the axis of Vzz holds 1.35 electrons, and the two across it 1.36 each on average. These counts move charge from anions to cations, so they compare only between sites with like neighbours, and to about 0.03 electron. In our tests an imbalance of under 0.2 electron followed the gradient poorly.", "At Sr and Sn, a coarser mesh of k-points may change the gradient by up to a quarter, or by 0.04 × 10²¹ V/m² where it is small.", "The remaining notes are on the crystal's structure and ground state.", "The magnetic order is undecided, since a rougher run with opposed spins, which are slight within the atomic spheres, ended near or below parallel spins and wasn't followed up. DFT often gives a metal weak moments that the real one lacks, so this one's may not be real."]}, "run_times": {"this_property": ["r²SCAN single point with electric field gradients, 2 runs (6 atoms, spin-polarised, 800 eV cutoff): 82 s (720 k-points) and 2.2 min (1,694 k-points) on 16 vCPUs (AMD EPYC).", "r²SCAN single point (6 atoms, 392 k-points, spin-polarised): 70 s on 4 vCPUs (AMD EPYC).", "Together these used 61 vCPU-minutes."]}}